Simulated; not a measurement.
{"formula": "CeBr3", "space_group": "P6_3/m", "property": "magnetic ordering temperature, exchange couplings and magnons", "method": {"name": "r²SCAN+U (U = 1 eV on Ce) fit to collinear orders' energies, with a classical Monte Carlo", "program": "The DFT code and UppASD 6.0.2", "known_error": "Our tests had too few crystals with such spins to give its error."}, "notes": ["These values belong to the calculated collinear order, which may well not be the real one, and another order would have others.", "The couplings are from the energies of collinear orders, with the relaxed crystal held. 14 runs were made, in cells of up to 32 atoms. The k-meshes have 12 to 45 points.", "The Curie–Weiss temperature is much rougher than an ordering temperature, and can have the wrong sign where couplings compete.", "With the same couplings, quantum spins S would have mean-field and Curie–Weiss temperatures (S + 1)/S times as large as these classical ones.", "With a U the couplings and magnons may still be too strong. Classical spins order too low, which can hide that in the temperature.", "The remaining notes are on the crystal's structure and ground state.", "In our tests on UO₂, CeO₂ and CeF₃, the gap in r²SCAN+U was about 1 to 3 eV too narrow (against the measured gaps in Chen and Kaltsoyannis, J. Phys. Chem. C 126, 11426, 2022; Lukens et al., Chemical Science, 2023; and Itoh et al., Journal of Luminescence, 2009).", "r²SCAN+U can choose the wrong magnetic order, or give one to a crystal that really has none."], "caution": "Some of these results are doubtful; see the notes after them.", "values": {"curie_temperature_K": null}, "structure": {"cell": {"a": 8.084, "c": 4.43}, "sites": [["Ce", "2c", "1/3", "2/3", 0.25], ["Br", "6h", 0.389, 0.0885, 0.25]], "relaxed_in": "r²SCAN+U (U = 1 eV on Ce)", "starting_structure": "a calculated one from the Materials Project"}, "ground_state": {"method": "r²SCAN+U", "program": "dft", "energy_above_hull_meV_per_atom": 0, "magnetic_order": "ferromagnetic", "kind_of_order_is_decided_in_this_method": false}, "notes_on_the_results": {"notes": ["Because of the f moments of Ce, none of the figures below is given as a value.", "They are fitted to E = −Σ J e·e over pairs of unit vectors, so a positive J favours parallel spins. There are 5 couplings, out to 8.9 Å, which take in those of longer bonds. Of the couplings, 3 are too small to tell from none, and taken as none. The fit misses the energies by 0.00 meV per spin, where those energies span 0.25 meV per spin. The spins are Ce 1.0 μB, by the orders' net moments. Spin–orbit coupling is left out, and the functional describes the f moments of Ce badly, so what follows may be far from the truth. One of the orders lies 0.18 meV per spin below the calculated order.", "The chief couplings in meV, each with the first atom's number of such neighbours: Ce–Ce −0.11 (2 at 4.43 Å), +0.01 (6 at 5.17 Å).", "All of one atom's couplings add up to: Ce −0.14 meV.", "Cooled in UppASD, the model ends in a spiral or canted state, 0.18 meV per spin below this order. In that state the Ce–Ce pairs at 4.43 Å that are parallel in this order have a mean cosine of −0.99, and the Ce–Ce pairs at 5.17 Å that are parallel in this order have a mean cosine of +0.08.", "In a classical Monte Carlo (UppASD) the cooled state orders at 0.10 K, against 0.83 K in mean field. That state isn't the collinear order that was calculated. In two directions or three the order has next to no stiffness against a slow twist, since its couplings are weak there, or cancel. The Monte Carlo's figure then rests on what little holds the order together, and on the shape of the sample that was simulated, so it isn't given as a value. Whether and where the real crystal orders would also depend on quantum fluctuations and on the anisotropy, which is left out. The Curie–Weiss temperature is −0.55 K.", "The remaining notes are on the crystal's structure and ground state.", "The magnetic order is undecided, since the lowest states are too close to rank with confidence.", "The gap depends on the order: in r²SCAN+U and on the same k-points, another state, with opposed spins and no net moment, has a gap that is 0.09 eV wider."]}, "run_times": {"this_property": ["r²SCAN+U single point, 8 runs (spin-polarised): from 39 s (8 atoms, 45 k-points) to 3.3 min (16 atoms, 24 k-points) on 4 vCPUs (AMD EPYC), summing to 15 min.", "r²SCAN+U single point, 6 runs (spin-polarised): from 42 s (16 atoms, 24 k-points) to 3.7 min (32 atoms, 12 k-points) on 16 vCPUs (AMD EPYC), summing to 14 min.", "UppASD, classical Heisenberg Monte Carlo temperature scan with the model's ground state (2 spins and 8 couplings per cell, supercells of some thousands of spins): 22 s on 16 vCPUs (Intel Xeon).", "Together these used 4.9 vCPU-hours."]}}